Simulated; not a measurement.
{"formula": "BaSrGa4O8", "space_group": "Imm2", "property": "band gap", "method": {"name": "HSE06, without phonons or spin–orbit coupling, but for the values that name the coupling", "program": "dft"}, "structure": {"cell": {"a": 8.446, "b": 9.281, "c": 5.239}, "sites": [["Ba", "2a", 0, 0, 0], ["Sr", "2b", 0, 0.5, 0.4354], ["Ga", "8e", 0.2068, 0.3324, 0.9613], ["O", "4c", 0.2026, 0, 0.5822], ["O", "4d", 0, 0.3223, 0.0701], ["O", "8e", 0.2131, 0.3319, 0.6098]], "relaxed_in": "r²SCAN", "starting_structure": "a calculated one, made by putting other elements into a structure from the Materials Project or the Crystallography Open Database and relaxing it with the learned potential PET-OMat"}, "values": {"band_gap_eV": 4.94, "gap_type": "direct", "valence_top_at": "Γ", "conduction_bottom_at": "Γ", "least_direct_gap_eV": 4.94, "band_gap_with_spin_orbit_eV": 4.94}, "ground_state": {"method": "r²SCAN", "program": "dft", "energy_above_hull_meV_per_atom": 0, "band_gap_eV": 3.86, "magnetic_order": "none"}, "notes_on_the_results": {"notes": ["Spin–orbit coupling doesn't change the gap in r²SCAN on this structure, and so is taken not to change HSE06's."], "on_the_method": {"known_error": "In our tests on crystals other than halides to which it gave 4 to 6 eV, HSE06 missed 14 measured band gaps by 0.4 eV on average, nearly always too narrow, and 28 edges of absorption by as much, either way."}}, "run_times": {"this_property": ["HSE06 single point with band energies (14 atoms, 32 k-points, bands at 1 k-point): 24 s on 16 vCPUs (AMD EPYC).", "r²SCAN+SOC single point with band energies (14 atoms, 45 k-points, with a search for the band edges over many further k-points): 46 s on 16 vCPUs (AMD EPYC).", "Together these used 19 vCPU-minutes.", "Of these, the runs added for a study of the band edges with spin–orbit coupling (methods run: r²SCAN+SOC) used 12 vCPU-minutes.", "A calculation may also rest on runs that weren't added for it."]}}